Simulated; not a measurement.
{"formula": "AgGaSe2", "space_group": "I-42d", "property": "the electronic permittivity and Born charges in a chosen functional, on the same structure", "method": {"name": "the electrons' response, starting from the crystal as relaxed in r²SCAN", "program": "our DFT code", "settings": {"functional": "hse06"}, "run_in": "HSE06", "as_run": ["Our DFT code calculated the response to a field by perturbation theory in HSE06, on the structure from r²SCAN."], "by_quantity": ["birefringence: HSE06, on the structure from r²SCAN, of the electrons alone, at long wavelengths; in size", "electronic permittivity: HSE06, on the structure from r²SCAN", "refractive index: HSE06, on the structure from r²SCAN, of the electrons alone, at long wavelengths"], "in_general": "Perturbation theory in the chosen functional, with no U, gives the electrons' response to a uniform field, with local fields and exchange and correlation. The structure and magnetic order stay the ground state's, so a difference between functionals is the electrons' alone. Against about 20 crystals' measurements, the mean permittivity in PBEsol was typically 10% high, in r²SCAN 4% high and in HSE06 2% off, more at narrow gaps. Our DFT code, or in a repeat VASP, gives the permittivity and the Born charges, and our own scripts impose the crystal's symmetry and the charges' sum rule, and take square roots for the indices."}, "notes": ["Our DFT code calculated the response to a field by perturbation theory in HSE06, on the structure from r²SCAN."], "values": {"electronic_permittivity_in_HSE06": 6.94, "refractive_index_in_HSE06": 2.634, "birefringence_in_HSE06": 0.029}, "structure": {"cell": {"a": 6.016, "c": 10.995}, "sites": [["Ag", "4a", 0, 0, 0], ["Ga", "4b", 0, 0, 0.5], ["Se", "8d", 0.2823, 0.25, 0.125]], "relaxed_in": "r²SCAN", "starting_structure": "a measured one from the Crystallography Open Database"}, "notes_on_the_results": {"notes": ["Electronic permittivity ε∞, with the ions held: 6.99 in the plane of a and b and 6.83 along c, with a mean of 6.94. Well below the gap and above the vibrations, the mean gives a refractive index of 2.634, and the birefringence is 0.029, with the lower index for a field along c.", "Born charges in e, as means over directions: Ag +1.17 (principal values +0.96, +1.27 and +1.27), Ga +2.73, Se −1.95 (principal values −2.74, −1.75 and −1.36)."]}, "run_times": {"this_calculation": ["Our DFT code, HSE06 single point (8 atoms, 36 k-points): 39 s on 16 vCPUs (Intel Xeon).", "Our DFT code, HSE06 DFPT permittivity and Born charges with their ground state (8 atoms, 36 k-points): 8.2 min on 16 vCPUs (Intel Xeon).", "Our DFT code, HSE06 DFPT permittivity and Born charges with their ground state (8 atoms, 6×6×6 k-mesh, 12×12×12 k-mesh for the field's response in a reduced basis, 2×2×2 k-mesh for the exact exchange in that response): 7.1 h on 32 vCPUs (Intel Xeon).", "Our DFT code, r²SCAN DFPT permittivity and Born charges with their ground state (8 atoms, 36 k-points): 80 s on 4 vCPUs (AMD EPYC).", "Our DFT code, r²SCAN DFPT permittivity and Born charges with their ground state (8 atoms, 5×5×5 k-mesh, 10×10×10 k-mesh for the field's response in a reduced basis): 9.0 min on 16 vCPUs (Intel Xeon).", "Together these used 231 vCPU-hours."]}}